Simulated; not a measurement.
{"formula": "Hf5Co4In", "space_group": "P4/mmm", "property": "plasma frequency and Fermi velocity", "method": {"name": "r²SCAN", "program": "The DFT code and BoltzTraP2 26.3.1", "known_error": "In our tests on 28 metals, its plasma frequencies missed the measured ones by 13% in the median and were mostly too high, most of all in the magnets Fe and FeSn, at 1.7 and 2.6 times the measured."}, "notes": ["BoltzTraP2 interpolated the bands from 1155 irreducible k-points. The sums over the Fermi surface are at 300 K, without spin–orbit coupling. The plasma frequency is Drude's, unscreened. All electrons are taken to have one mean free path λ, which isn't calculated. Correlations that make electrons heavier are left out.", "These are the figures of the magnetic order that is given, and can change much with that order.", "The remaining notes are on the crystal's structure and ground state.", "r²SCAN puts the magnetic metals Cr, Fe and Co too low in energy beside many of their compounds, so one that has been made can seem unstable, most of all where that element is among its competing phases.", "r²SCAN can give a metal moments that are too large, or that the real one lacks, and can choose the wrong order."], "caution": "The crystal's structure or ground state is in some doubt; see the notes after the results.", "values": {"plasma_frequency_eV": 2.58, "rms_fermi_velocity_1e5_m_per_s": 2.92, "resistivity_times_mean_free_path_1e-16_ohm_m2": 26.1, "lowest_plasma_frequency_eV": 0.57, "highest_plasma_frequency_eV": 3.14, "resistivity_times_mean_free_path_along_best_axis_1e-16_ohm_m2": 17.8, "resistivity_times_mean_free_path_along_worst_axis_1e-16_ohm_m2": 340}, "structure": {"cell": {"a": 3.153, "c": 17.166}, "sites": [["Hf", "1a", 0, 0, 0], ["Hf", "2g", 0, 0, 0.1848], ["Hf", "2g", 0, 0, 0.3706], ["Co", "2h", 0.5, 0.5, 0.0928], ["Co", "2h", 0.5, 0.5, 0.2768], ["In", "1d", 0.5, 0.5, 0.5]], "relaxed_in": "r²SCAN", "starting_structure": "a calculated one from the Alexandria database"}, "ground_state": {"method": "r²SCAN", "program": "dft", "energy_above_hull_meV_per_atom": 29, "magnetic_order": "antiferromagnetic", "kind_of_order_is_decided_in_this_method": false}, "notes_on_the_results": {"notes": ["The plasma frequency is 3.14 eV in the ab plane and 0.57 along c, with a root mean square of 2.58. On their own k-mesh, these sums have 0.51 states per eV and atom at the Fermi level.", "The resistivity times λ is 17.8 × 10⁻¹⁶ Ω m² in the ab plane and 340 along c, with a harmonic mean of 26.1.", "The remaining notes are on the crystal's structure and ground state.", "The magnetic order is undecided, since the lowest states are too close to rank with confidence."]}, "run_times": {"this_property": ["r²SCAN single point with band energies, 13 runs (20 atoms, 242 k-points, spin-polarised): from 52 s (bands at 100 k-points) to 7.6 min (bands at 320 k-points) on 16 vCPUs, summing to 35 min.", "BoltzTraP2, band interpolation and Boltzmann transport, 5 runs (20 atoms, 24 bands): from 4 s (42 irreducible k-points) to 16 s (1,155 irreducible k-points) on 4 vCPUs (AMD EPYC), summing to 37 s.", "Together these used 9.4 vCPU-hours."]}}